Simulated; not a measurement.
{"formula": "Y2H4S", "space_group": "R-3m", "property": "band gap under pressure", "method": {"name": "r²SCAN, from cells of slightly less and more volume with the shape and atoms relaxed, at 0 K", "program": "dft", "known_error": "In our tests of r²SCAN on nine mostly stiff crystals without moments, the gap's dE/d ln V was on average 1.0 eV from the measured one and its dE/dP 7 meV per GPa, though a soft crystal's error per GPa can be many times that."}, "notes": ["The remaining notes are on the crystal's structure and ground state.", "The gap in r²SCAN is typically 20 to 30% too narrow, by our tests."], "caution": "Some of these results are doubtful; see the notes after them.", "values": {"gap_slope_with_pressure_meV_per_GPa": -8.3, "gap_slope_with_log_volume_eV": 0.75, "least_direct_gap_slope_with_log_volume_eV": 0.61, "hydrostatic_bulk_modulus_GPa": 91.1}, "structure": {"cell": {"a": 3.718, "c": 20.879}, "sites": [["Y", "6c", 0, 0, 0.2438], ["H", "6c", 0, 0, 0.1374], ["H", "6c", 0, 0, 0.4323], ["S", "3a", 0, 0, 0]], "relaxed_in": "r²SCAN", "starting_structure": "a calculated one from the Alexandria database"}, "ground_state": {"method": "r²SCAN", "program": "dft", "energy_above_hull_meV_per_atom": 0, "band_gap_eV": 1.5, "magnetic_order": "none"}, "notes_on_the_results": {"notes": ["With 2% less and more volume (steps of 0.02 in ln V), and the shape and atoms relaxed, the pressure changes by +1.89 and −1.75 GPa, which is a bulk modulus of 91.1 GPa. Each 1% of volume changes a by 0.31% and c by 0.38%.", "The r²SCAN gap changes by −16 meV when squeezed and by +14 meV when stretched, so dE/d ln V is 0.75 eV and dE/dP is −8.3 meV per GPa.", "The least direct gap changes by −13 meV when squeezed and by +11 meV when stretched, so its dE/d ln V is 0.61 eV and its dE/dP is −6.7 meV per GPa.", "A slope of under 1 eV in the volume is within the method's error, so even its sign is unsure."]}, "run_times": {"this_property": ["r²SCAN relaxation in a fixed cell, 5 runs (7 atoms, 500 k-points): from 8 s (1 step) to 13 s (5 steps) on 4 vCPUs (Intel Xeon), summing to 47 s.", "r²SCAN single point with band energies, 3 runs (7 atoms, 108 k-points, bands at 37 k-points): 6 s each on 4 vCPUs (Intel Xeon), summing to 18 s.", "Together these used 4.3 vCPU-minutes."]}}